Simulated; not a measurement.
{"formula": "EuZn2Sn2", "space_group": "P2_1/m", "property": "orbital make-up of the electronic states", "method": {"name": "r²SCAN, with Löwdin's projections of the states", "program": "our DFT code", "known_error": "In our tests on 61 crystals, our DFT code and VASP agreed within 0.05 eV on a centre and 1 point on a share nine times in ten, but another choice of orbitals often changes a share by 10 to 60% of itself, and typically moves a centre by 0.1 eV, or by 0.3 for an early metal's d and 0.7 for a metal's p."}, "notes": ["Our DFT code projects the states on free atoms' orbitals, made orthogonal by Löwdin's method, and our own script averages over energy, so counts and shares are approximate.", "A shell's centre is the mean energy of the middle 80% of its filled states, over all its element's atoms, and its marks are the means around their 10% and 90% points. Its count includes its share of the bonds, so a formally empty shell has one too.", "In our tests against measurement (in arXiv:1505.05245 and arXiv:2007.11150), r²SCAN put the d states of Zn and Cd 1.6 to 3.2 eV too high.", "Energies are from the Fermi level, and states are counted down to −12 eV, or −17 for Eu 5d, Zn 3d, Sn 5s and Sn 5p. A shell may have gaps between its marks, so its centre is a mean and needn't be a level. Weight in a distant band can pull a mark far out, and the centre too.", "Densities of states are of both spins, and are converged to about 5%, except beside narrow peaks and in dips. Those at the Fermi level are averaged over about 0.1 eV, so beside a steep edge they take in its tail.", "The rest of the states lies in shells that aren't named, such as most elements' outer s, or in no orbital, as between the atoms. Most metals' empty p shells aren't projected on, so their neighbours' counts and shares take in part of that weight.", "The d shell of Eu is wide enough to take in part of the neighbours' states, so its weight in the filled states and at the Fermi level can be too high.", "These states are calculated without spin–orbit coupling, which would split Eu 4f and Sn 5p.", "The remaining notes are on the crystal's structure and ground state.", "r²SCAN puts Eu's filled 4f levels too high, which narrows the gap of a compound of divalent Eu or closes it, and its volume can be 5% too small.", "r²SCAN can choose the wrong magnetic order in a metal."], "caution": "The crystal's structure or ground state is in some doubt; see the notes after the results.", "structure": {"cell": {"a": 4.664, "b": 4.506, "c": 11.212, "beta": 90.95}, "sites": [["Eu", "2e", 0.2264, 0.25, 0.2474], ["Zn", "2e", 0.2501, 0.25, 0.6386], ["Zn", "2e", 0.7987, 0.25, 0.9978], ["Sn", "2e", 0.2976, 0.25, 0.8694], ["Sn", "2e", 0.7471, 0.25, 0.5032]], "relaxed_in": "r²SCAN", "starting_structure": "a calculated one from the Materials Project"}, "values": {"filled_shells": {"Eu 5d": {"electrons_per_atom": 1.8, "centre_eV": -3.39, "lower_mark_eV": -8.6, "upper_mark_eV": -0.7}, "Eu 4f": {"electrons_per_atom": 6.9, "centre_eV": -0.51, "lower_mark_eV": -0.6, "upper_mark_eV": -0.4}, "Zn 3d": {"electrons_per_atom": 10.0, "centre_eV": -8.0, "lower_mark_eV": -8.3, "upper_mark_eV": -7.7}, "Sn 5s": {"electrons_per_atom": 1.5, "centre_eV": -7.75, "lower_mark_eV": -10.1, "upper_mark_eV": -3.1}, "Sn 5p": {"electrons_per_atom": 3.3, "centre_eV": -3.1, "lower_mark_eV": -6.9, "upper_mark_eV": -1.0}}, "states_at_the_fermi_level_per_eV_per_atom": 0.19, "mean_states_per_eV_per_atom_in_ranges_from_the_fermi_level": {"−1.5 to 0 eV": 1.2, "−0.3 to 0 eV": 0.24, "0 to 0.3 eV": 0.21, "0 to 1.5 eV": 0.4}, "shares_at_the_fermi_level_percent": {"Sn 5p": 43, "Eu 4f": 18, "Eu 5d": 17, "Sn 5s": 6, "Zn 3d": 1, "the rest": 15}, "states_at_the_fermi_level_per_eV_per_atom_of_its_element": {"Eu 5d": 0.16, "Eu 4f": 0.18, "Zn 3d": 0.005, "Sn 5s": 0.031, "Sn 5p": 0.21}}, "ground_state": {"method": "r²SCAN", "program": "our DFT code", "energy_above_hull_meV_per_atom": 11, "magnetic_order": "antiferromagnetic", "kind_of_order_is_decided_in_this_method": false}, "notes_on_the_results": {"notes": ["Within 1.5 eV of the Fermi level the density of states, per eV and atom and averaged over about 0.1 eV, is highest (6.42) at −0.50 eV. It stays above half of that from −0.62 to −0.43 eV. Within 1.5 eV of the Fermi level it is lowest (0.18) at −0.05 eV.", "The remaining notes are on the crystal's structure and ground state.", "The magnetic order is undecided, since the lowest states are too close to rank with confidence."]}, "run_times": {"this_property": ["Our DFT code, r²SCAN single point with density of states (20 atoms, 192 k-points, 630-point k-mesh for the density of states, spin-polarised): 2.7 min on 16 vCPUs (AMD EPYC)."]}}